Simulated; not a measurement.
{"formula": "SrPd3O4", "space_group": "Pm-3n", "property": "a calculation that gave no result", "of": {"calculation": "the study of a defect", "settings": {"put": "vacancy", "on": "O", "light": true}}, "method": {"name": "the study of a defect, for the crystal as relaxed in r²SCAN", "program": "VASP 6.6.1"}, "caution": "The crystal's structure or ground state is in some doubt; see the notes after the results.", "structure": {"cell": {"a": 5.844}, "sites": [["Sr", "2a", 0, 0, 0], ["Pd", "6c", 0.25, 0, 0.5], ["O", "8e", 0.25, 0.25, 0.25]], "relaxed_in": "r²SCAN", "starting_structure": "a measured one from the Crystallography Open Database"}, "ground_state": {"method": "r²SCAN", "program": "our DFT code", "energy_above_hull_meV_per_atom": 0, "magnetic_order": "none"}, "notes_on_the_results": {"notes": ["At the supercell's k-point the perfect crystal's gap is only 0.01 eV in r²SCAN, which is too narrow for this study to tell a defect's own levels from the bands'.", "The remaining notes are on the crystal's structure and ground state.", "The ground state's bands, in r²SCAN, touch or overlap only slightly, and that functional can close a real gap."]}, "run_times": {"this_calculation": ["Our DFT code, r²SCAN single point (16 atoms, 54 k-points): 6 s on 4 vCPUs (AMD EPYC).", "Our DFT code, HSE06 single point with band energies, 3 runs (16 atoms, 5×5×5 k-mesh): from 83 s (bands at 3 k-points) to 2.3 min (bands at 5 k-points) on 16 vCPUs (AMD EPYC), summing to 5.4 min.", "Our DFT code, HSE06 single point (16 atoms, 5×5×5 k-mesh): 30 s on 16 vCPUs (AMD EPYC).", "Our DFT code, r²SCAN single point with band energies (16 atoms, 5×5×5 k-mesh, bands at 4 k-points): 5 s on 4 vCPUs (AMD EPYC).", "Our DFT code, r²SCAN DFPT permittivity and Born charges with their ground state, stopped by an error (16 atoms, 54 k-points): 9 s on 16 vCPUs (AMD EPYC).", "Our DFT code, HSE06 DFPT permittivity and Born charges with their ground state (16 atoms, 54 k-points): 26 min on 32 vCPUs (AMD EPYC).", "Our DFT code, r²SCAN DFPT Γ-point phonons with their ground state (16 atoms, 54 k-points): 9.7 min on 16 vCPUs (Intel Xeon)."]}}